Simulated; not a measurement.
{"material": "Ru₂P on 4H-SiC(0001)", "family": "contacts to silicon carbide", "design": {"semiconductor": "4H-SiC", "face": "(0001)", "contact": "Ru2P"}, "name": "Ru₂P on 4H-SiC(0001)", "semiconductor": "4H-SiC", "semiconductor_face": "(0001)", "contact": "Ru2P", "contact_structure": "relaxed from COD 9009203", "contact_space_group": "Pnma", "spin": "none, so any magnetic order is left out", "terminating_element": null, "segregated_element": null, "method": "Periodic cells of alternating semiconductor and contact, each with two interfaces and its own orientation of the contact, which takes the strain. The learned potential PET-MAD chose each cell's endings and arrangement. Our DFT code then relaxed all but the semiconductor's middle in r²SCAN (PAW, 480 eV). A barrier joins r²SCAN's Fermi level to the bulk's HSE06 band edges through the electrostatic potential in that middle, with spin–orbit coupling in the valence edge. It is the named face's, and the interface energy is the mean of that face's and the opposite one's. The interface energy is against the bulk semiconductor and the strained contact, whose strain energy is the learned potential's, at the chemical potentials given, which are in the middle of any range that is left free, and against the pure element for any added atoms. That with no reservoir has each cell at the potentials that favour it least, of those that the two crystals allow. A relaxation has settled once its forces are under 0.12 eV/Å and the next step promises under 0.03 eV, or once they are under 0.35 eV/Å and two steps have gained under 0.03 eV.", "check_against_measurements": {"summary": "This method failed its comparison with measurements on such contacts. Against 8 published barriers of cleanly laid or reacted contacts on bare 6H-SiC, it was 0.39 eV off (root mean square), and 0.18 eV too high on average. Seven more, on oxygen-covered 3C-SiC, were 0.71 eV too low. Over all 15, the difference between two contacts was 0.51 eV off, which is worse than the 0.41 eV of predicting none, and had the right sign in only 12 of 23 pairs that differ by 0.2 eV or more. Most compounds, and interface energies, are unchecked. The calculated gaps are 0.11 to 0.14 eV under the measured ones in Hara's thesis (Kyoto University). So these values are this method's, and aren't known to be a real contact's.", "properties": {}}, "notes": ["with one cell, the barrier is that of the arrangement found, and another search could give a different one", "on this polar face the barrier is rough, as the potential's slope in the semiconductor's middle is followed in a straight line to the face", "every interface is clean and at 0 K; the search lets the outer 3 to 4 Å of each crystal mix, which for a reactive metal can take up most or all of the contact, as that may be only 11 Å thick", "the search is short and can miss the lowest arrangement, and the barriers have no image lowering or band bending", "the k-mesh is shifted to leave out the zone's centre, so states at a band's very edge aren't sampled; a negative barrier means that the Fermi level lies in the band, and its size is rough", "VASP supplied the band edges' small steps from the k-mesh to the true extrema, and the spin–orbit shift", "the search could add or remove outer atoms, so the element that meets the contact needn't be the one that usually ends this face"], "electron_barrier_eV": 1.35, "hole_barrier_eV": 1.78, "hse06_band_gap_eV": 3.14, "interface_energy_J_per_m2": 1.22, "interface_energy_with_no_reservoir_J_per_m2": 1.71, "values_are": "means over the cells", "cells_without_a_result": 0, "barrier_standard_error_eV": 0.27, "barrier_standard_error_is": "from the 0.27 eV by which such a contact's cells usually scatter", "chemical_potentials_against_the_elements_eV": {"Si": -0.36, "C": -0.36, "Ru": -0.33, "P": -0.66}, "cells": [{"contact_face": "(100)", "contact_strains_percent": [5.4, 0.9], "area_angstrom2": 57.4, "formula": "C63P20Ru38Si71", "electron_barrier_eV": 1.35, "hole_barrier_eV": 1.78, "interface_energy_J_per_m2": 1.22, "rough_electron_barrier_at_the_opposite_face_eV": 1.14, "k_mesh": [4, 4, 1], "largest_force_eV_per_angstrom": 0.107, "relaxation_settled": true, "thickest_mixed_layer_angstrom": 0.0, "contact_atoms": 58, "contact_atoms_over_3.6_angstrom_from_the_semiconductors": 39, "structure_from_the_learned_potential": {"lattice_angstrom": [[-1.538, 7.991, 0.0], [-6.152, -5.327, 0.0], [-2.604, -2.214, 38.747]], "species": ["Ru", "Ru", "Ru", "Ru", "Ru", "Ru", "P", "P", "P", "P", "Ru", "Ru", "Ru", "Ru", "Ru", "Ru", "Si", "Si", "Si", "Si", "Si", "Si", "Si", "C", "C", "C", "C", "C", "C", "C", "Si", "Si", "Si", "Si", "Si", "Si", "Si", "C", "C", "C", "C", "C", "C", "C", "Si", "Si", "Si", "Si", "Si", "Si", "Si", "C", "C", "C", "C", "C", "C", "C", "Si", "Si", "Si", "Si", "Si", "Si", "Si", "C", "C", "C", "C", "C", "C", "C", "Si", "Si", "Si", "Si", "Si", "Si", "Si", "C", "C", "C", "C", "C", "C", "C", "Si", "Si", "Si", "Si", "Si", "Si", "Si", "C", "C", "C", "C", "C", "C", "C", "Si", "Si", "Si", "Si", "Si", "Si", "Si", "C", "C", "C", "C", "C", "C", "C", "Si", "Si", "Si", "Si", "Si", "Si", "Si", "C", "C", "C", "C", "C", "C", "C", "Si", "Si", "Si", "Si", "Si", "Si", "Si", "C", "C", "C", "C", "C", "C", "C", "Si", "Si", "Si", "Si", "Si", "Si", "Si", "Si", "P", "P", "P", "P", "Ru", "Ru", "Ru", "Ru", "Ru", "Ru", "Ru", "Ru", "P", "P", "P", "P", "Ru", "Ru", "Ru", "Ru", "Ru", "Ru", "Ru", "Ru", "P", "P", "P", "P", "Ru", "Ru", "Ru", "Ru", "Ru", "Ru", "Ru", "Ru", "P", "P", "P", "P", "Ru", "Ru"], "cartesian_positions_angstrom": [[-4.315, -1.433, -16.31], [-5.054, 2.591, -16.07], [-3.425, 4.967, -16.373], [-2.656, 0.961, -16.37], [-6.6, 0.045, -16.011], [-5.866, -3.844, -16.084], [-1.505, 2.796, -15.16], [-2.176, 6.785, -15.055], [-5.391, 4.637, -15.098], [-4.536, 0.463, -15.027], [-2.787, -1.654, -13.869], [-3.429, 2.092, -13.78], [-6.287, 1.628, -13.742], [-1.95, 4.67, -13.838], [-5.707, -2.037, -13.817], [-1.061, 0.729, -13.826], [-2.917, 0.178, -12.416], [-6.248, -0.198, -12.366], [-1.5, 2.714, -12.38], [-4.883, 2.898, -12.165], [-3.425, 5.052, -12.184], [-4.344, -2.855, -12.183], [-7.408, 2.799, -12.146], [-3.064, 0.03, -10.488], [-1.527, 2.665, -10.466], [-6.162, -0.029, -10.445], [-3.107, 5.296, -10.356], [-7.67, 2.663, -10.334], [-4.647, 2.654, -10.316], [-4.58, -2.65, -10.334], [-1.556, -0.89, -9.802], [-4.599, -0.869, -9.808], [-3.074, 1.784, -9.805], [-1.541, 4.425, -9.784], [-6.144, -3.528, -9.756], [-6.152, 1.735, -9.732], [-4.629, 4.422, -9.667], [-1.547, -0.889, -7.902], [-4.606, -0.875, -7.904], [-3.068, 1.775, -7.902], [-1.538, 4.432, -7.892], [-6.154, -3.545, -7.876], [-6.159, 1.757, -7.859], [-4.617, 4.433, -7.817], [-1.549, 6.206, -7.246], [-6.144, -1.767, -7.25], [-1.54, 0.887, -7.251], [-4.606, 0.887, -7.244], [-3.079, -1.769, -7.237], [-3.068, 3.542, -7.233], [-6.161, 3.542, -7.225], [-1.538, 0.887, -5.357], [-3.07, 3.546, -5.346], [-6.148, -1.772, -5.356], [-1.545, 6.211, -5.354], [-3.077, -1.771, -5.348], [-4.61, 0.889, -5.351], [-6.157, 3.548, -5.342], [-6.154, -3.55, -4.723], [-1.536, 4.438, -4.722], [-4.613, -0.886, -4.721], [-6.154, 1.771, -4.723], [-1.539, -0.887, -4.722], [-3.073, 1.773, -4.72], [-4.613, 4.438, -4.724], [-6.152, -3.552, -2.836], [-1.538, 4.44, -2.836], [-4.614, -0.888, -2.836], [-6.152, 1.776, -2.836], [-1.538, -0.888, -2.836], [-3.076, 1.776, -2.836], [-4.614, 4.44, -2.836], [-4.614, -2.664, -2.205], [-6.152, 0.0, -2.205], [-3.076, 0.0, -2.205], [-4.614, 2.664, -2.205], [0.0, 0.0, -2.205], [-1.538, 2.664, -2.205], [-3.076, 5.327, -2.205], [-4.614, -2.664, -0.312], [-6.152, 0.0, -0.312], [-3.076, 0.0, -0.312], [-4.614, 2.664, -0.312], [0.0, 0.0, -0.312], [-1.538, 2.664, -0.312], [-3.076, 5.327, -0.312], [-6.152, -3.552, 0.312], [-1.538, 4.44, 0.312], [-4.614, -0.888, 0.312], [-6.152, 1.776, 0.312], [-1.538, -0.888, 0.312], [-3.076, 1.776, 0.312], [-4.614, 4.44, 0.312], [-6.152, -3.552, 2.199], [-1.538, 4.44, 2.199], [-4.614, -0.888, 2.199], [-6.152, 1.776, 2.199], [-1.538, -0.888, 2.199], [-3.076, 1.776, 2.199], [-4.614, 4.44, 2.199], [-1.538, 0.888, 2.83], [-3.076, 3.552, 2.83], [-6.152, -1.776, 2.83], [-1.538, 6.215, 2.83], [-3.076, -1.776, 2.83], [-4.614, 0.888, 2.83], [-6.152, 3.552, 2.83], [-1.536, 0.886, 4.727], [-3.073, 3.554, 4.732], [-6.152, -1.772, 4.726], [-1.538, 6.211, 4.731], [-3.077, -1.775, 4.725], [-4.611, 0.891, 4.725], [-6.15, 3.553, 4.732], [-6.154, -3.545, 5.343], [-1.535, 4.436, 5.363], [-4.614, -0.884, 5.344], [-6.151, 1.771, 5.345], [-1.54, -0.893, 5.345], [-3.071, 1.777, 5.346], [-4.611, 4.444, 5.35], [-6.159, -3.536, 7.23], [-4.612, -0.882, 7.232], [-6.155, 1.768, 7.238], [-1.542, -0.893, 7.241], [-3.074, 1.776, 7.241], [-4.608, 4.451, 7.248], [-1.529, 4.43, 7.276], [-6.156, -5.307, 7.829], [-4.618, 2.667, 7.836], [-3.082, 0.0, 7.861], [-4.624, -2.65, 7.865], [-3.06, 5.325, 7.882], [-6.134, -0.01, 7.894], [-1.543, 2.647, 7.906], [-0.016, 0.038, 9.686], [-4.64, 2.673, 9.726], [-4.623, -2.646, 9.737], [-3.069, 0.006, 9.76], [-6.107, -0.02, 9.822], [-3.036, 5.318, 9.838], [-1.568, 2.623, 9.847], [-6.201, 1.792, 10.304], [-1.506, -0.851, 10.316], [-4.635, 4.445, 10.322], [-3.17, 1.759, 10.403], [-1.478, 4.39, 10.434], [-6.12, -3.556, 10.513], [-4.527, -0.923, 10.525], [-6.746, 2.31, 12.5], [-4.972, 4.651, 12.515], [-6.791, -1.366, 12.588], [-1.56, -0.779, 12.592], [-3.909, 1.44, 12.642], [-3.856, -1.114, 12.922], [-5.725, -3.397, 12.966], [-5.847, 0.469, 13.584], [-3.27, 5.305, 13.954], [-2.131, 1.02, 13.924], [-5.095, 3.018, 14.134], [-1.636, 7.48, 14.697], [-0.989, 3.57, 14.805], [-2.494, -0.839, 15.313], [-3.124, 3.214, 15.347], [-5.629, -3.508, 15.372], [-6.379, 0.482, 15.752], [-5.027, 5.018, 15.973], [-4.106, 0.996, 15.819], [-2.282, 5.364, 16.6], [-1.409, 1.342, 16.558], [-5.448, -1.304, 17.015], [-6.241, 2.695, 16.918], [-2.708, -0.854, 17.604], [-3.487, 3.096, 17.601], [-2.036, 7.597, 18.162], [-1.287, 3.619, 18.158], [-5.137, 4.888, 18.215], [-4.337, 0.86, 18.123], [-5.859, -3.472, 18.719], [-6.576, 0.56, 18.696], [-3.06, 5.275, 19.242], [-2.299, 1.301, 19.264], [-4.621, -1.234, 19.632], [-5.408, 2.861, 19.62], [-1.838, 7.606, 20.498], [-1.083, 3.675, 20.476], [-2.563, -0.795, 20.434], [-3.336, 3.182, 20.496], [-5.324, -3.41, 20.924], [-6.227, 0.568, 20.965], [-4.722, 5.001, 21.408], [-4.056, 0.999, 21.323]]}, "structure_relaxed_in_r2scan": {"lattice_angstrom": [[-1.538, 7.991, 0.0], [-6.152, -5.327, 0.0], [-2.732, -2.137, 38.92]], "species": ["Ru", "Ru", "Ru", "Ru", "Ru", "Ru", "P", "P", "P", "P", "Ru", "Ru", "Ru", "Ru", "Ru", "Ru", "Si", "Si", "Si", "Si", "Si", "Si", "Si", "C", "C", "C", "C", "C", "C", "C", "Si", "Si", "Si", "Si", "Si", "Si", "Si", "C", "C", "C", "C", "C", "C", "C", "Si", "Si", "Si", "Si", "Si", "Si", "Si", "C", "C", "C", "C", "C", "C", "C", "Si", "Si", "Si", "Si", "Si", "Si", "Si", "C", "C", "C", "C", "C", "C", "C", "Si", "Si", "Si", "Si", "Si", "Si", "Si", "C", "C", "C", "C", "C", "C", "C", "Si", "Si", "Si", "Si", "Si", "Si", "Si", "C", "C", "C", "C", "C", "C", "C", "Si", "Si", "Si", "Si", "Si", "Si", "Si", "C", "C", "C", "C", "C", "C", "C", "Si", "Si", "Si", "Si", "Si", "Si", "Si", "C", "C", "C", "C", "C", "C", "C", "Si", "Si", "Si", "Si", "Si", "Si", "Si", "C", "C", "C", "C", "C", "C", "C", "Si", "Si", "Si", "Si", "Si", "Si", "Si", "Si", "P", "P", "P", "P", "Ru", "Ru", "Ru", "Ru", "Ru", "Ru", "Ru", "Ru", "P", "P", "P", "P", "Ru", "Ru", "Ru", "Ru", "Ru", "Ru", "Ru", "Ru", "P", "P", "P", "P", "Ru", "Ru", "Ru", "Ru", "Ru", "Ru", "Ru", "Ru", "P", "P", "P", "P", "Ru", "Ru"], "cartesian_positions_angstrom": [[-4.274, -1.505, -16.297], [-5.0, 2.507, -16.14], [-3.384, 4.935, -16.36], [-2.601, 0.931, -16.417], [-6.537, 0.031, -15.956], [-5.812, -3.909, -16.008], [-1.454, 2.785, -15.182], [-2.173, 6.754, -15.085], [-5.315, 4.56, -15.129], [-4.468, 0.458, -15.123], [-2.796, -1.706, -13.867], [-3.446, 2.07, -13.822], [-6.284, 1.693, -13.739], [-1.926, 4.648, -13.818], [-5.735, -2.061, -13.812], [-1.085, 0.688, -13.807], [-2.924, 0.149, -12.42], [-6.248, -0.165, -12.373], [-1.518, 2.688, -12.377], [-4.832, 2.881, -12.155], [-3.42, 5.021, -12.174], [-4.345, -2.818, -12.169], [-7.395, 2.858, -12.143], [-3.07, 0.025, -10.489], [-1.533, 2.662, -10.456], [-6.164, -0.026, -10.445], [-3.111, 5.296, -10.349], [-7.664, 2.668, -10.334], [-4.642, 2.656, -10.304], [-4.583, -2.654, -10.317], [-1.555, -0.887, -9.81], [-4.604, -0.869, -9.805], [-3.075, 1.776, -9.802], [-1.541, 4.425, -9.791], [-6.148, -3.53, -9.75], [-6.151, 1.737, -9.736], [-4.628, 4.425, -9.659], [-1.546, -0.886, -7.901], [-4.605, -0.872, -7.896], [-3.067, 1.775, -7.895], [-1.539, 4.434, -7.891], [-6.155, -3.542, -7.868], [-6.158, 1.759, -7.857], [-4.615, 4.434, -7.809], [-1.548, 6.209, -7.248], [-6.146, -1.763, -7.249], [-1.54, 0.887, -7.25], [-4.608, 0.89, -7.243], [-3.079, -1.767, -7.237], [-3.067, 3.543, -7.234], [-6.161, 3.543, -7.227], [-1.538, 0.886, -5.352], [-3.07, 3.547, -5.342], [-6.149, -1.77, -5.351], [-1.546, 6.214, -5.351], [-3.077, -1.771, -5.344], [-4.611, 0.889, -5.348], [-6.158, 3.547, -5.34], [-6.153, -3.55, -4.724], [-1.537, 4.44, -4.723], [-4.612, -0.885, -4.722], [-6.154, 1.772, -4.724], [-1.54, -0.887, -4.722], [-3.074, 1.773, -4.722], [-4.614, 4.438, -4.726], [-6.152, -3.552, -2.836], [-1.538, 4.44, -2.836], [-4.614, -0.888, -2.836], [-6.152, 1.776, -2.836], [-1.538, -0.888, -2.836], [-3.076, 1.776, -2.836], [-4.614, 4.44, -2.836], [-4.614, -2.664, -2.205], [-6.152, 0.0, -2.205], [-3.076, 0.0, -2.205], [-4.614, 2.664, -2.205], [0.0, 0.0, -2.205], [-1.538, 2.664, -2.205], [-3.076, 5.327, -2.205], [-4.614, -2.664, -0.312], [-6.152, 0.0, -0.312], [-3.076, 0.0, -0.312], [-4.614, 2.664, -0.312], [0.0, 0.0, -0.312], [-1.538, 2.664, -0.312], [-3.076, 5.327, -0.312], [-6.152, -3.552, 0.312], [-1.538, 4.44, 0.312], [-4.614, -0.888, 0.312], [-6.152, 1.776, 0.312], [-1.538, -0.888, 0.312], [-3.076, 1.776, 0.312], [-4.614, 4.44, 0.312], [-6.152, -3.552, 2.199], [-1.538, 4.44, 2.199], [-4.614, -0.888, 2.199], [-6.152, 1.776, 2.199], [-1.538, -0.888, 2.199], [-3.076, 1.776, 2.199], [-4.614, 4.44, 2.199], [-1.538, 0.888, 2.83], [-3.076, 3.552, 2.83], [-6.152, -1.776, 2.83], [-1.538, 6.215, 2.83], [-3.076, -1.776, 2.83], [-4.614, 0.888, 2.83], [-6.152, 3.552, 2.83], [-1.535, 0.884, 4.724], [-3.072, 3.552, 4.726], [-6.152, -1.771, 4.722], [-1.537, 6.21, 4.726], [-3.077, -1.779, 4.72], [-4.61, 0.89, 4.722], [-6.151, 3.55, 4.728], [-6.153, -3.545, 5.346], [-1.535, 4.436, 5.362], [-4.612, -0.885, 5.344], [-6.151, 1.769, 5.348], [-1.54, -0.896, 5.346], [-3.071, 1.776, 5.349], [-4.609, 4.439, 5.352], [-6.155, -3.54, 7.226], [-4.609, -0.885, 7.228], [-6.156, 1.766, 7.234], [-1.541, -0.898, 7.232], [-3.075, 1.773, 7.237], [-4.602, 4.446, 7.242], [-1.527, 4.429, 7.267], [-6.159, -5.312, 7.832], [-4.62, 2.663, 7.842], [-3.077, -0.002, 7.863], [-4.618, -2.655, 7.866], [-3.056, 5.323, 7.884], [-6.132, -0.013, 7.895], [-1.541, 2.645, 7.904], [-0.015, 0.024, 9.686], [-4.638, 2.665, 9.733], [-4.619, -2.657, 9.732], [-3.063, -0.002, 9.754], [-6.101, -0.029, 9.815], [-3.035, 5.316, 9.828], [-1.558, 2.62, 9.834], [-6.205, 1.779, 10.304], [-1.509, -0.858, 10.328], [-4.632, 4.443, 10.32], [-3.153, 1.751, 10.4], [-1.478, 4.387, 10.42], [-6.112, -3.563, 10.518], [-4.516, -0.931, 10.529], [-6.747, 2.274, 12.512], [-4.94, 4.679, 12.512], [-6.904, -1.36, 12.61], [-1.542, -0.795, 12.618], [-3.836, 1.466, 12.651], [-3.834, -1.086, 12.923], [-5.756, -3.405, 12.97], [-5.822, 0.42, 13.582], [-3.283, 5.317, 14.015], [-2.107, 1.007, 13.969], [-5.049, 3.012, 14.066], [-1.546, 7.477, 14.735], [-1.041, 3.522, 14.803], [-2.468, -0.847, 15.323], [-3.187, 3.248, 15.442], [-5.67, -3.563, 15.394], [-6.404, 0.512, 15.738], [-5.107, 4.988, 16.009], [-4.149, 0.93, 15.858], [-2.249, 5.295, 16.655], [-1.416, 1.387, 16.641], [-5.636, -1.286, 17.071], [-6.421, 2.753, 17.104], [-2.734, -0.904, 17.554], [-3.571, 3.018, 17.649], [-2.179, 7.641, 18.318], [-1.439, 3.652, 18.307], [-5.3, 4.917, 18.231], [-4.455, 0.834, 18.141], [-5.976, -3.39, 18.914], [-6.646, 0.592, 18.884], [-3.203, 5.214, 19.323], [-2.404, 1.145, 19.324], [-4.598, -1.11, 19.702], [-5.43, 2.987, 19.756], [-1.908, 7.635, 20.605], [-1.177, 3.724, 20.592], [-2.593, -0.805, 20.698], [-3.386, 3.225, 20.728], [-5.408, -3.388, 21.096], [-6.248, 0.622, 21.112], [-4.803, 5.056, 21.57], [-4.078, 1.078, 21.491]]}}], "notes_on_the_results": {"notes": ["the search could add or remove atoms at the chemical potentials given, as if from a reservoir, and the interface energy includes what that gained; had the two crystals been their only source, with pure elements left over, the same cells would give 1.71 J/m², or less if those elements reacted in turn"]}, "run_times": ["structure search with the learned potential PET-MAD (192 atoms): 1,090 s on 16 vCPUs (AMD EPYC).", "r²SCAN relaxation in our DFT code (192 atoms): 410 s on 16 vCPUs (AMD EPYC).", "r²SCAN single point in our DFT code (192 atoms): 780 s on 16 vCPUs (AMD EPYC)."]}